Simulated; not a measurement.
{"formula": "Ag2NpO2(PO4)2", "space_group": "C2/m", "property": "band gap", "method": {"name": "HSE06, without phonons or spin–orbit coupling", "program": "dft", "known_error": "We have no test on such magnets, and in our tests on four magnetic dioxides of actinides HSE06 missed the measured gap by 0.3 eV on average."}, "notes": ["The least direct gap is taken within one spin.", "HSE06's band edges were sought on its k-mesh, at points where the ground state's bands lie at or near their edges, and where its own levels pointed to a narrower gap. So a place that symmetry doesn't fix is usually taken from those bands, and is only rough.", "Spin–orbit coupling, which is left out, splits a partly filled f shell, and may change this gap markedly.", "Coordinates of k are in the reciprocal axes of the conventional cell.", "The remaining notes are on the crystal's structure and ground state.", "A partly filled 5f shell has several states in r²SCAN, and a calculation can end in one that is up to 0.1 eV per atom above the lowest, with another gap and another ranking of the magnetic orders.", "The ground state's moments on neptunium are the spins alone, without the orbital moments that spin–orbit coupling brings. The real moments on neptunium, and their order, may be quite different, or they may vanish.", "r²SCAN puts the filled 5f levels of neptunium too high and the empty ones too low, so the real gap may be much wider than r²SCAN's, as it was by 1.5 to 2 eV in our tests of three dioxides.", "r²SCAN can choose the wrong magnetic order, or give one to a crystal that really has none."], "caution": "The crystal's structure or ground state is in some doubt; see the notes after the results.", "values": {"band_gap_eV": 1.8, "gap_type": "between opposite spins", "valence_top_at": "zone-boundary point k = (1, 0, 0)", "conduction_bottom_at": "near k = (1, 0.4, −0.5)", "least_direct_gap_eV": 2.39, "least_direct_gap_at": "near k = (1, 0.4, −0.5)", "band_gap_with_spin_orbit_eV": null, "sizes_of_the_largest_moments_within_atomic_spheres_μB": {"Np": 0.8, "Ag": 0.54, "O": 0.18}}, "structure": {"cell": {"a": 14.153, "b": 6.015, "c": 5.067, "beta": 100.51}, "sites": [["Ag", "4e", 0.25, 0.25, 0], ["Np", "2c", 0, 0, 0.5], ["P", "4i", 0.3598, 0, 0.5681], ["O", "4i", 0.08, 0, 0.8115], ["O", "4i", 0.2687, 0, 0.7035], ["O", "4i", 0.3238, 0, 0.2576], ["O", "8j", 0.0844, 0.2871, 0.3552]], "relaxed_in": "r²SCAN", "starting_structure": "a guess, made by putting other elements into another crystal's structure, and relaxing or resizing it with learned potentials"}, "ground_state": {"method": "r²SCAN", "program": "dft", "energy_above_hull_meV_per_atom": 0, "band_gap_eV": 0.36, "band_gap_with_spin_orbit_eV": 0.25, "magnetic_order": "ferrimagnetic", "kind_of_order_is_decided_in_this_method": false}, "notes_on_the_results": {"notes": ["The valence top is in the majority spin, and the conduction bottom in the other.", "HSE06 with spin–orbit coupling isn't set up here for magnets. The change that the coupling makes in r²SCAN would leave a gap of 1.69 eV, but what it does to this partly filled shell there needn't hold in HSE06.", "The remaining notes are on the crystal's structure and ground state.", "The crystal's relaxation moved far from the starting structure.", "The magnetic order is undecided, since the lowest states are too close to rank with confidence.", "The gap depends on the order: in r²SCAN and on the same k-points, another state, with opposed spins and no net moment, has a gap that is 0.09 eV wider."]}, "run_times": {"this_property": ["HSE06 single point with band energies, 2 runs (15 atoms, 48 k-points, bands at 8 k-points, spin-polarised): 6.6 to 8.6 min each on 16 vCPUs (Intel Xeon).", "PBEsol+U single point, 2 runs (15 atoms, 15 k-points, spin-polarised): 14 to 16 s each on 4 vCPUs (Intel Xeon).", "PBEsol+U search for the lowest filling of the orbitals (15 atoms, 15 k-points, spin-polarised, light settings): 59 s on 4 vCPUs (Intel Xeon).", "Together these used 4.2 vCPU-hours."]}}